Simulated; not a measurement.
{"formula": "FeO", "space_group": "P2_1/m", "property": "relaxed structure and ground state", "method": {"name": "optB88-vdW", "program": "VASP 6.6.1", "in_general": "The crystal is relaxed with density functional theory in VASP, a plane-wave PAW code, using optB88-vdW, a nonlocal van der Waals functional, with spin. DFT starts from a learned potential's guess (PET-MAD or PET-OMat) where that lies near the starting structure, and from the starting structure too where the guess goes far. A few collinear magnetic orders are tried wherever a moment survives, and the relaxation keeps the starting symmetry unless such an order lowers it. All this is at 0 K, for perfectly ordered crystals, without zero-point energy, spin–orbit coupling or a Hubbard U. VASP gives the energies, forces and stresses, and our own optimiser moves the atoms and the cell, with the stress corrected for the finite cutoff.", "caveats": ["This functional's exchange is a GGA's, which makes a magnetic insulator's gap far too narrow, or closes it. In our test rev-vdW-DF2 gave NiCl₂ 1.0 eV, where HSE06 gave 4.2.", "The ground state's runs didn't search the filling of the open d or f shell, so a state of lower energy, perhaps with a gap, may have been missed.", "Real wüstite lacks some of its Fe. This is ideal FeO, starting from the slightly rhombohedral cell that was measured at 10 K."]}, "notes": ["This functional's exchange is a GGA's, which makes a magnetic insulator's gap far too narrow, or closes it. In our test rev-vdW-DF2 gave NiCl₂ 1.0 eV, where HSE06 gave 4.2."], "caution": "Some of these results are doubtful; see the notes after them.", "structure": {"cell": {"a": 3.026, "b": 2.939, "c": 4.367, "beta": 96.36}, "sites": [["Fe", "2e", 0.1997, 0.25, 0.2164], ["O", "2e", 0.2852, 0.25, 0.7268]], "relaxed_in": "optB88-vdW", "starting_structure": "a measured one from the Crystallography Open Database", "before_relaxation": {"space_group": "R-3m", "cell": {"a": 3.037, "c": 7.553}, "sites": [["Fe", "3a", 0, 0, 0], ["O", "3b", 0, 0, 0.5]]}}, "values": {"volume_Å3_per_atom": 9.65, "density_g_per_cm3": 6.18, "formation_energy_eV_per_atom": -1.098, "band_gap_eV": 0.0, "magnetic_order": "antiferromagnetic", "net_spin_moment_μB_per_formula_unit": 0.0, "largest_atomic_spin_moment_μB": 3.29}, "measured": ["Measured at 10 K, in space group R-3m: a = 3.037 Å and c = 7.553 Å (Fjellvåg et al., American Mineralogist 87, 347, 2002; COD 9002669). The relaxed volume is 4.0% smaller. The relaxed crystal is less symmetric than the measured one: its cell's shape differs by strains of up to 6.0%, and its atoms are displaced by up to 0.20 Å. The measured crystal has half as many atoms in its primitive cell."], "notes_on_the_results": {"notes": ["Relaxed FeO: space group P2_1/m, 4 atoms in the primitive cell, 9.65 Å³ per atom, 6.18 g/cm³", "The crystal began in space group R-3m with 2 atoms in the primitive cell, and lost some of that symmetry.", "Neighbours: Fe has 6 O at 2.11 to 2.22 Å and 2 Fe at 2.59 Å [FeO₆ octahedron, angles 83 to 106°]. O has 6 Fe at 2.11 to 2.22 Å.", "DFT ends in this structure both from the starting structure and from a learned potential's guess.", "Formation energy: −1.098 eV per atom, from ferromagnetic bcc Fe (space group Im-3m) and O₂ molecules.", "Magnetism: antiferromagnetic, with no net moment. Spins are parallel out to 3.13 Å, and opposed in all of the Fe–Fe pairs at 3.23 Å and in all at 3.26 Å. The spins form (001) layers 1.9 to 2.5 Å apart, two up and two down. The pairs that O bridges at over 140° are Fe–O–Fe at 4.22 Å (167°), all parallel; and Fe–O–Fe at 4.37 Å (167°), all opposed. The moments within atomic spheres, whose radii are about 0.4 of each atom's shortest bond and so grow with it, are Fe ±3.29, O ±0.22 μB.", "This is the lowest state found from 13 collinear starts. On one structure from earlier in the search, far from the final one, rougher runs with fewer k-points give the states these energies in meV per Fe, by the share of Fe–Fe pairs that are opposed: none at 2.92 Å, all at 3.11 Å and all at 4.27 Å, −67; none at 2.92 Å, half at 3.11 Å and half at 4.27 Å, −50; parallel, 0; this order (1/3 at 2.92 Å, 1/3 at 3.11 Å and 1/3 at 4.27 Å), +16.5. With each relaxed and with the full k-points, this state lies 53 meV per Fe below parallel spins. The order that is lowest in the list ends 26 meV per Fe above this one. It seems to lack the change of structure that this one has. So that difference may be no coupling of the spins, and the pattern of the opposed spins is in doubt. The list leaves out further states, from +38 up.", "This order ends lower than in the list, after a relaxation that strains the crystal by up to 3.2% and shifts atoms by up to 0.20 Å.", "Parallel spins gain 19.4 meV per Fe by a distortion that changes the crystal's symmetry, to which an opposed order led, and the comparison allows for that.", "Band gap (optB88-vdW): none, so it is a metal. The density of states at the Fermi level, averaged over about 0.1 eV, is 0.52 per eV per atom."], "on_the_method": {"caveats": ["The order that is lowest in the list ends 26 meV per Fe above this one. It seems to lack the change of structure that this one has. So that difference may be no coupling of the spins, and the pattern of the opposed spins is in doubt."]}}, "run_times": {"this_calculation": ["VASP, optB88-vdW single point, 22 runs: from 12 s (2 atoms, 9×9×9 k-mesh, light settings) to 4.6 min (8 atoms, 600 k-points, spin-polarised) on 16 vCPUs, summing to 18 min.", "The learned potential PET-OMat, finite-difference Hessian to precondition DFT's relaxation, 13 runs: from 7 s (2 atoms) to 12 s (4 atoms) on 4 vCPUs, summing to 2.1 min.", "VASP, optB88-vdW relaxation, 13 runs (spin-polarised): from 79 s (2 atoms, 10×10×10 k-mesh, 3 steps) to 34 min (8 atoms, 600 k-points, 14 steps) on 16 vCPUs, summing to 2.3 h.", "VASP, optB88-vdW single point with band energies (8 atoms, 600 k-points, bands at 416 k-points, spin-polarised): 10 min on 16 vCPUs (AMD EPYC).", "Together these used 45 vCPU-hours."]}}